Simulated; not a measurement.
{"formula": "Pd6AgAu", "space_group": "C2/m", "property": "magnetic moments under pressure", "method": {"name": "r²SCAN, from cells of slightly less and more volume with the shape and atoms relaxed, at 0 K", "program": "dft", "known_error": "In our tests of r²SCAN on three strongly magnetic metals, the net moment's fall with pressure was within 12% of the measured one in two of them, but three times too small in YFe₂, and in 29 crystals whose d ln m/d ln V was 1 or more, another meta-GGA found no magnetic order in half, and typically differed by a factor of two in the rest."}, "notes": ["The values leave out spin–orbit coupling."], "caution": "The crystal's structure or ground state is in some doubt; see the notes after the results.", "values": {"log_moment_slope_with_log_volume": 1.7, "hydrostatic_bulk_modulus_GPa": 167}, "structure": {"cell": {"a": 8.871, "b": 3.957, "c": 7.899, "beta": 116.45}, "sites": [["Pd", "4i", 0.2499, 0, 0.3743], ["Pd", "4i", 0.2503, 0, 0.8758], ["Pd", "4i", 0.4997, 0, 0.2492], ["Ag", "2a", 0, 0, 0], ["Au", "2c", 0, 0, 0.5]], "relaxed_in": "r²SCAN", "starting_structure": "a calculated one from the Alexandria database"}, "ground_state": {"method": "r²SCAN", "program": "dft", "energy_above_hull_meV_per_atom": 11, "magnetic_order": "ferromagnetic", "kind_of_order_is_decided_in_this_method": false}, "notes_on_the_results": {"notes": ["With 2% less and more volume (steps of 0.02 in ln V), and the shape and atoms relaxed, in the same magnetic order, the pressure changes by +3.53 and −3.16 GPa, which is a bulk modulus of 167 GPa. Each 1% of volume changes a by 0.33%, b by 0.34% and c by 0.34%, and the angles too.", "The integral of the spin density's size, which is 0.20 μB per atom, changes by −3.61% when squeezed and by +3.17% when stretched, so d ln m/d ln V is 1.70. The net moment changes by −0.048 and +0.041 μB per formula unit.", "The remaining notes are on the crystal's structure and ground state.", "The magnetic order is undecided, since the lowest states are too close to rank with confidence. DFT often gives a metal weak moments that the real one lacks, so this one's may not be real."]}, "run_times": {"this_property": ["r²SCAN relaxation in a fixed cell, 9 runs (8 atoms, 800 k-points, spin-polarised): from 21 s (1 step) to 78 s (3 steps) on 16 vCPUs, summing to 7.8 min."]}}